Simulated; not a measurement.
{"formula": "ErPdPb", "space_group": "P-62m", "property": "plasma frequency and Fermi velocity", "method": {"name": "r²SCAN", "program": "Our DFT code and BoltzTraP2 26.3.1", "known_error": "In our tests on 28 metals, its plasma frequencies missed the measured ones by 13% in the median and were mostly too high, most of all in the magnets Fe and FeSn, at 1.7 and 2.6 times the measured."}, "notes": ["BoltzTraP2 interpolated the bands from 247 irreducible k-points. The sums over the Fermi surface are at 300 K, without spin–orbit coupling. The plasma frequency is Drude's, unscreened. All electrons are taken to have one mean free path λ, which isn't calculated. Correlations that make electrons heavier are left out.", "The remaining notes are on the crystal's structure and ground state.", "Er is calculated as trivalent, with its 4f electrons held in the core, so their moment and levels are left out. Its PAW file is pslibrary's, regenerated with an added f projector that was set by agreement with VASP.", "The ground state's values with spin–orbit coupling are our DFT code's without it, plus the changes that VASP finds in r²SCAN, since our DFT code can't add it with our PAW files that hold 4f electrons in the core."], "caution": "The crystal's structure or ground state is in some doubt; see the notes after the results.", "values": {"plasma_frequency_eV": 3.18, "rms_fermi_velocity_1e5_m_per_s": 5.43, "resistivity_times_mean_free_path_1e-16_ohm_m2": 28.1, "lowest_plasma_frequency_eV": 1.77, "highest_plasma_frequency_eV": 4.9, "resistivity_times_mean_free_path_along_best_axis_1e-16_ohm_m2": 13.0, "resistivity_times_mean_free_path_along_worst_axis_1e-16_ohm_m2": 67.4}, "structure": {"cell": {"a": 7.774, "c": 3.796}, "sites": [["Er", "3f", 0.3972, 0, 0], ["Pd", "1a", 0, 0, 0], ["Pd", "2d", "1/3", "2/3", 0.5], ["Pb", "3g", 0.73, 0, 0.5]], "relaxed_in": "r²SCAN", "starting_structure": "a calculated one from the Materials Project"}, "ground_state": {"method": "r²SCAN", "program": "our DFT code", "energy_above_hull_meV_per_atom": 0, "magnetic_order_without_4f_moments": "none"}, "notes_on_the_results": {"notes": ["The plasma frequency is 1.77 eV in the ab plane and 4.90 along c, with a root mean square of 3.18. On their own k-mesh, these sums have 0.29 states per eV and atom at the Fermi level.", "The resistivity times λ is 67.4 × 10⁻¹⁶ Ω m² in the ab plane and 13.0 along c, with a harmonic mean of 28.1.", "The remaining notes are on the crystal's structure and ground state.", "Learned potentials relaxed some other structures of this formula and put them higher, and DFT didn't calculate them, so one may still be lower."]}, "run_times": {"this_property": ["Our DFT code, r²SCAN single point with band energies (9 atoms, 275 k-points, bands at 49 k-points): 26 s on 4 vCPUs (AMD EPYC).", "Our DFT code, r²SCAN single point with band energies, 4 runs (9 atoms, 275 k-points): from 10 s (bands at 108 k-points) to 21 s (bands at 320 k-points) on 16 vCPUs (AMD EPYC), summing to 66 s.", "BoltzTraP2, band interpolation and Boltzmann transport, 3 runs (9 atoms, 7 bands): from 4 s (108 irreducible k-points) to 6 s (49 irreducible k-points) on 4 vCPUs (AMD EPYC), summing to 15 s.", "Together these used 20 vCPU-minutes."]}}